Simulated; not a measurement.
{"defect": "a vacancy of N", "passivant": "F", "place": "3.9 Å into the GaN from interface 1, the Ga face, (0001), of GaN under SiO₂", "stack": "SiO₂ on the polar faces of GaN", "series": ["the passivants of one N vacancy (at N101, a vacancy of N) in a stack of SiO₂ on the polar faces of GaN, by the passivant", "F at the N vacancy of GaN in a stack of SiO₂ on the polar faces of GaN, by its depth at interface 1, the Ga face, (0001), of GaN under SiO₂"], "model": "The clean cell has 266 atoms and is 11.5 × 11.5 Å in the plane. It repeats 12 Å of GaN and 13 Å of amorphous SiO₂, with no vacuum. In the plane the GaN has r²SCAN's lattice constant (a = 3.184 Å). The film is one small, fully bonded network of about 2.3 g/cm³, which stands in for the glass. Interface 1 has 12 Ga–O bonds to the film. Interface 2 has seven N–Si and four N–Ga bonds to the film, with four Ga atoms in the film beside it. Both faces' bonding was chosen by counting electrons, to fill every bond and to offset the crystal's polarisation. The cell has one threefold Ga atom and three threefold O atoms. The cell is one of 48 networks that were annealed by switching bonds under a model of springs, with six H atoms on chosen sorts of site. The learned potential PET-MAD relaxed the lowest, and r²SCAN chose among eight for a low energy, a clean gap, a small field in the channel and a usual density. The cell was aged until 47 anneals and pushes with PET-MAD proposed nothing that r²SCAN put 0.01 eV lower. r²SCAN then relaxed its atoms and its period. A real interface has many local structures, and this is only one.", "method": "Plane-wave PAW DFT in our DFT code, with waves that fade out about a cutoff of 510 eV and end at 561, the one k-point (¼, ¼, ¼) and 0.01 eV of Gaussian smearing. The meta-GGA r²SCAN and the screened hybrid HSE06 each relaxed all the atoms, at a fixed lattice. The learned potential PET-MAD, which knows no charge, relaxed 86 starts of the bare defect and 48 with the passivant, and proposed their forms. Rough neutral single points, and then the relaxed states' orbitals, suggested which charges could be stable with the Fermi level between about -0.2 and 3.5 eV on HSE06's scale below. No charge past ±4 was tried, nor past ±2 in a cell that differs from the clean one only by an O atom or an added H. r²SCAN relaxed the likeliest forms, and any that were built by rule, with the charge +3, +2, +1, 0, −1, −2, −3 or −4 when bare and +4, +2, +1 or 0 with the passivant. In each charge that the bare defect or the passivated one held, it also relaxed any new form among the lowest two that another learned potential found from those forms and 32 or more distortions. For the bare and the passivated defect that search had two rounds, whose starts and forms are counted together, repeats included. The second had more and other distortions, and handed up to twice as many forms to r²SCAN. In the end, in the model of the images, one Gaussian and its dipole were replaced, unless that gave a lower energy, by three Gaussian charges of either sign, at the defect's centre and 4 Å above and below it, which add up to its own and are fitted to the far atoms' potential. The forms were then ranked again. HSE06 relaxed the lowest of them, and further starts. Each charge's lowest state was then solved again with a free spin and a search for lower electronic states. A charge counts only if it stays at the defect, and its periodic images are removed by this study's own solution of Komsa and Pasquarello's model for layered dielectrics. The single points are only of the charges that HSE06 holds. So small a cell can't show a shallow level. A layer's band edges are calculated apart, in the same functional on a k-mesh, and lined up by the potential at its inner atoms. They are the bulk material's, and lack a thin layer's confinement, though a monolayer's are those of the lone sheet. A crystal's have r²SCAN's shift from spin–orbit coupling, which nothing else has, and a glass's lie in the tails of its bands. No energy has vibrations or temperature.", "known_errors": "Against 10 measured activation energies of H₂'s reaction with dangling bonds and of the H's loss, with zero-point terms, HSE06 was 0.35 eV off on average (16% of their size). That missed our marks, but beat predicting no change between like cases. The others' mean misses were: HISS 0.36 eV (17%), r²SCAN 0.39 eV (18%). At the Si and Ge of a channel, its barriers counted from H₂ in the gas were on average 0.33 eV too low (21%), and its energies to free an H atom 0.48 eV too high (18%). Some of the measured barriers count from H₂ dissolved in the oxide, which could move that first error by 0.1 eV (6%) either way. Those are all in Si, SiGe, SiC or SiO₂, and no other material's, passivant's or step's energy was checked. r²SCAN's anharmonic X–H stretches were on average 2.6% from 12 measured ones, some of them on free surfaces. That failed our check, as it did no better between like cases than predicting no change. Against 10 measured levels of dangling bonds at Si and SiC under SiO₂, HSE06 was 0.58 eV off on average (28% of the gap). That failed our check, as it did no better between like cases than predicting no change. On Si its +1/0 levels were on average 0.31 eV too low (28%), and its 0/−1 levels 0.13 eV too high (12%). On SiC those of a C adatom over a second-layer C, which may not be the measured centre, were 2.01 eV too high (62%). On the hollow site, which was tried afterwards, its +1/0 level was 0.43 eV too low (13%), and its 0/−1 level 0.92 eV too high (28%). Against 46 measured levels of main-group defects in bulk crystals, placed in the middle of such stacks' channels, HSE06 gave a value for 43, and was 0.13 eV off on average (7% of the gap). That missed our marks, but beat predicting no change between like cases. Against 24 measured levels of transition metals placed likewise, HSE06 was 0.18 eV off on average (13% of the gap). That passed our check. Against 9 measured levels in insulators, which are less surely assigned, HSE06 gave a value for 7, and was 0.54 eV off on average (8% of the insulator's calculated gap), mostly too low. That missed our marks, but beat predicting no change between like cases. Against 36 measured valence offsets at insulators, HSE06 was 0.73 eV off on average (36% of their size), mostly too low. That missed our marks, but beat predicting no change between like cases. HSE06's isotropic hyperfine couplings were a median of 22% from 9 measured ones. That missed our marks, but beat predicting no change between like cases. This stack's HSE06 barrier for holes from GaN into amorphous SiO₂, at its (0001) face, is 1.16 eV (53%) under the median of 4 laboratories' measurements, which span 1.4 eV. This stack's HSE06 barrier for holes from GaN into amorphous SiO₂, at its (000-1) face, is 1.60 eV (60%) under the median of 2 laboratories' measurements, which span 1.1 eV. This stack's HSE06 barrier for electrons from GaN into amorphous SiO₂, at its (0001) face, is 0.31 eV (11%) over one laboratory's measurement. This stack's HSE06 barrier for electrons from GaN into amorphous SiO₂, at its (000-1) face, is 1.10 eV (52%) over one laboratory's measurement. A 4×4 k-mesh moved r²SCAN's formation energies of seven defects by up to 0.03 eV (about 1%) in a stack on Si that is 12 Å wide, and a Si vacancy's by 0.18 eV (about 5%) in one of 11 Å. The search for forms had one round unless the method says two, and it can miss a lower one, above all in a glass. After one round, a harder search put some charge over 0.1 eV lower in r²SCAN in 18 of 70 random defects, by 0.55 eV on average (19% of those formation energies) and up to 1.3. After two, a third round did so in 8 of 50 others, by 0.47 eV on average (23% of those formation energies) and up to 1.0. A state with fewer than two unpaired electrons had our DFT code's light search for lower electronic states, and its standard one lowered none of 180 such states. In 139 defects, VASP's r²SCAN levels on the same structures differed by 0.02 eV on average (0.8% of the first layer's HSE06 gap). In 73 cases drawn at random, a wider search from another seed found a passivated form over 0.1 eV lower in r²SCAN for 21, by up to 3.44 eV (74% of its binding energy). In 69 cases, VASP's r²SCAN binding energy on the same structures differed by 0.03 eV on average (0.5%).", "notes": ["The lone interstitial: In HSE06's charge −1 it brings the new bonds Ga53–F267, Ga56–F267 and Ga58–F267. Charge +4 and +3 is lower in part of the gap, with holes in a new bond between two of the stack's anions beside the F."], "conventions": "Edges, levels and orbitals count from each functional's own valence edge of GaN, where that layer comes nearest to the bare defect, though a lone interstitial inside that layer counts from the edge at its own place. A built-in field makes that edge vary with depth, which moves any energy that changes the charge. A binding energy is what it takes to remove the passivant, and a reaction energy is negative where passivation gives energy off. An energy at an edge or at mid-gap has the Fermi level there in GaN, and each defect in its lowest held charge. Atoms keep their numbers in the clean stack, added ones follow those, and z runs across the layers. Each near atom is at its periodic image nearest the defect, so a bond may cross the cell's edge. An IAO charge is an atom's charge in our DFT code's intrinsic atomic orbitals.", "band_edges_eV": {"HSE06": {"GaN": {"valence": 0.0, "conduction": 3.21}, "amorphous SiO₂": {"valence": -1.02, "conduction": 6.45}}, "HISS": {"GaN": {"valence": 0.0, "conduction": 4.06}, "amorphous SiO₂": {"valence": -1.32, "conduction": 7.22}}, "TASK": {"GaN": {"valence": 0.0, "conduction": 3.11}, "amorphous SiO₂": {"valence": -0.9, "conduction": 7.6}}, "r²SCAN": {"GaN": {"valence": 0.0, "conduction": 2.36}, "amorphous SiO₂": {"valence": -0.76, "conduction": 5.61}}, "G₀W₀ from HSE06, in the bulk crystal, on HSE06's scale, with no like correction to the defect's levels": {"known_error": "G₀W₀'s edges aren't shown to be better than the hybrids'. It has no vertex terms or vibrations, its gap of Si is 1.41 eV, or 26% over the 1.12 measured at room temperature, and a start from r²SCAN made seven crystals' gaps 6 to 15% narrower.", "GaN": {"valence": -0.8, "conduction": 3.11}}}, "binding_energy_eV": {"against a free F atom": {"with both in charge +2": {"HSE06": 6.21, "HISS": 6.48, "r²SCAN": 6.46}, "with both in charge +1": {"HSE06": 3.95, "HISS": 4.12, "r²SCAN": 4.3}, "with both in charge 0": {"HSE06": 4.53, "HISS": 4.81, "r²SCAN": 4.78}, "at the valence edge": {"HSE06": 5.82, "HISS": 5.69, "r²SCAN": 6.32}, "at mid-gap": {"HSE06": 4.98, "HISS": 5.23, "r²SCAN": 5.13}, "at the conduction edge": {"HSE06": 4.35, "HISS": 4.23, "r²SCAN": 4.78}}, "against interstitial F, as found at one place 4.9 Å into the GaN": {"at the valence edge, with that as the fluoride ion": {"HSE06": 7.12, "r²SCAN": 6.67}, "at mid-gap, with that as the fluoride ion": {"HSE06": 4.68, "r²SCAN": 4.3}, "at the conduction edge, with that as the fluoride ion": {"HSE06": 2.44, "r²SCAN": 2.76}, "at the valence edge, with that in its lowest charge, which in HSE06 is +4": {"HSE06": 3.34, "r²SCAN": 5.19}}}, "reaction_energy_at_mid-gap_eV": {"exchanging atoms with F₂ molecules": {"HSE06": -4.2, "HISS": -4.58, "r²SCAN": -4.28}, "from HF, giving off 1/2 H₂": {"HSE06": -1.3, "HISS": -1.54, "r²SCAN": -1.46}}, "effect on the gap of GaN": {"bare, it has a deep level in the gap; with the passivant, it has a deep level in the gap": ["HSE06", "HISS", "TASK", "r²SCAN"]}, "lowest_held_charges_as_the_Fermi_level_rises_through_that_gap": {"bare": {"HSE06": ["+3", "+1", "0", "−1"], "HISS": ["+3", "+1", "0", "−1"], "TASK": ["+1", "0", "−1"], "r²SCAN": ["+1", "0"]}, "passivated": {"HSE06": ["+2", "0"], "HISS": ["+2", "0"], "TASK": ["+2", "0"], "r²SCAN": ["+2", "0"]}}, "charge_transition_levels_eV": {"bare": {"+3/+2, which are never the lowest together in HSE06": {"HSE06": 0.39, "HISS": 0.8, "TASK": -0.03, "r²SCAN": -0.19}, "+3/+1": {"HSE06": 0.38, "HISS": 0.79, "TASK": -0.08, "r²SCAN": -0.17}, "+2/+1, which are never the lowest together in HSE06": {"HSE06": 0.37, "HISS": 0.78, "TASK": -0.13, "r²SCAN": -0.14}, "+1/0": {"HSE06": 2.86, "HISS": 3.38, "TASK": 2.39, "r²SCAN": 2.2}, "0/−1": {"HSE06": 3.02, "HISS": 3.47, "TASK": 2.41, "r²SCAN": 2.45}}, "passivated": {"+2/+1, which are never the lowest together in HSE06": {"HSE06": 2.63, "HISS": 3.14, "TASK": 2.38, "r²SCAN": 2.02}, "+2/0": {"HSE06": 2.46, "HISS": 2.91, "TASK": 2.17, "r²SCAN": 1.87}, "+1/0, which are never the lowest together in HSE06": {"HSE06": 2.28, "HISS": 2.69, "TASK": 1.96, "r²SCAN": 1.73}}}, "agreement_of_the_functionals": {"spread_of_the_binding_energy_at_mid-gap": "0.25 eV, or 5% of HSE06's binding energy", "all_give_the_reaction_with_the_elements_one_sign": true}, "bare_at_mid-gap_in_HSE06": [{"charge": "+1", "net_spin_moment_mu_B": 0, "atoms": [{"atom": "Ga115", "bonds_angstrom": {"N130": 1.928, "N100": 1.934, "N103": 1.94}, "bond_angles_degrees": [108.3, 109.1, 109.9], "iao_charge": 0.66, "iao_charge_in_the_clean_stack": 0.85}, {"atom": "Ga118", "bonds_angstrom": {"N102": 1.934, "N104": 1.943, "N133": 1.96}, "bond_angles_degrees": [108.3, 109.8, 112.1], "iao_charge": 0.67, "iao_charge_in_the_clean_stack": 0.85}, {"atom": "Ga86", "bonds_angstrom": {"N70": 1.913, "N68": 1.914, "N73": 1.919}, "bond_angles_degrees": [110.9, 111.0, 111.2], "iao_charge": 0.72, "iao_charge_in_the_clean_stack": 0.85}, {"atom": "Ga113", "bonds_angstrom": {"N98": 1.91, "N95": 1.916, "N128": 1.955}, "bond_angles_degrees": [110.9, 114.8, 115.3], "iao_charge": 0.76, "iao_charge_in_the_clean_stack": 0.85}], "distances_across_the_defect_angstrom": {"Ga115–Ga118": 3.13, "Ga115–Ga86": 3.14, "Ga118–Ga86": 3.23, "Ga115–Ga113": 3.29, "Ga118–Ga113": 3.33, "Ga86–Ga113": 3.45}, "largest_move_of_a_host_atom_angstrom": {"within 5 Å": 0.15, "beyond": 0.04}, "localised_orbitals": [{"eV": -0.19, "spin": "both", "filling": 1.0, "share_on_the_near_atoms": 0.76, "largest_shares": {"Ga115": 0.12, "Ga118": 0.12, "Ga86": 0.1, "Ga113": 0.08}}, {"eV": 3.27, "spin": "both", "filling": 0.0, "share_on_the_near_atoms": 0.68, "largest_shares": {"Ga113": 0.2, "Ga86": 0.14, "N128": 0.06, "Ga118": 0.04}}, {"eV": 3.46, "spin": "both", "filling": 0.0, "share_on_the_near_atoms": 0.46, "largest_shares": {"Ga118": 0.12, "Ga86": 0.07, "Ga115": 0.04, "Ga113": 0.04}}, {"eV": 3.81, "spin": "both", "filling": 0.0, "share_on_the_near_atoms": 0.61, "largest_shares": {"Ga115": 0.19, "Ga86": 0.09, "Ga118": 0.06, "Ga113": 0.04}}], "included_correction_for_periodic_images_eV": 0.12}], "passivated_in_HSE06": [{"charge": "+2", "net_spin_moment_mu_B": 0, "atoms": [{"atom": "F267", "bonds_angstrom": {"Ga115": 2.15, "Ga118": 2.157}, "bond_angles_degrees": [112.6], "iao_charge": -0.45}], "new_bonds_angstrom": {"Ga115–F267": 2.15, "Ga118–F267": 2.16}, "largest_move_of_a_host_atom_angstrom": {"within 5 Å": 0.35, "beyond": 0.07}, "included_correction_for_periodic_images_eV": 0.47, "near_atoms_angstrom": {"F267": [0.64, -0.47, -0.72], "Ga113": [-1.48, -1.1, 0.08], "Ga118": [1.13, 1.51, -0.02], "N133": [1.06, 1.28, 1.87], "N128": [-1.25, -1.05, 1.98], "Ga146": [0.57, -0.54, 2.46], "N98": [-2.45, 0.28, -0.76], "N102": [-0.26, 2.55, -0.77], "Ga115": [2.09, -1.93, -0.12], "Ga116": [-2.0, 2.04, -0.08], "N130": [1.9, -1.78, 1.75], "Ga86": [0.63, -0.48, -3.06], "N95": [-1.6, -2.77, -0.8], "N131": [-1.97, 2.06, 1.93], "N104": [2.82, 1.8, -0.82], "Ga83": [-2.47, 0.29, -2.75], "N68": [-1.15, -0.99, -3.38]}}, {"charge": "+1", "net_spin_moment_mu_B": 1, "atoms": [{"atom": "F267", "bonds_angstrom": {"Ga86": 2.014, "Ga115": 2.069, "Ga118": 2.106}, "bond_angles_degrees": [114.3, 120.1, 122.3], "iao_charge": -0.43}, {"atom": "Ga113", "bonds_angstrom": {"N98": 1.95, "N95": 1.96, "N128": 1.995}, "bond_angles_degrees": [107.3, 115.3, 116.2], "iao_charge": 0.65, "iao_charge_in_the_clean_stack": 0.85}], "new_bonds_angstrom": {"Ga86–F267": 2.01, "Ga115–F267": 2.07, "Ga118–F267": 2.11}, "largest_move_of_a_host_atom_angstrom": {"within 5 Å": 0.33, "beyond": 0.11}, "hirshfeld_spins": {"Ga113": 0.32, "N128": 0.08, "F267": 0.07, "N98": 0.06}, "hyperfine_couplings_MHz": [{"atom": "Ga113", "isotope": "Ga-69", "isotropic": 1749.3, "principal_values": [1666.9, 1669.0, 1912.0]}, {"atom": "F267", "isotope": "F-19", "isotropic": 1265.0, "principal_values": [1187.1, 1191.2, 1416.9]}, {"atom": "Ga118", "isotope": "Ga-69", "isotropic": 78.0, "principal_values": [66.9, 68.0, 99.0]}, {"atom": "N128", "isotope": "N-14", "isotropic": 44.4, "principal_values": [40.7, 41.1, 51.6]}], "localised_orbitals": [{"eV": 1.81, "spin": "up", "filling": 1.0, "share_on_the_near_atoms": 0.59, "largest_shares": {"Ga113": 0.3, "F267": 0.11, "N128": 0.09, "N98": 0.07}}], "included_correction_for_periodic_images_eV": 0.13}, {"charge": "0", "net_spin_moment_mu_B": 0, "atoms": [{"atom": "F267", "bonds_angstrom": {"Ga113": 1.895, "Ga118": 1.917}, "bond_angles_degrees": [159.0], "iao_charge": -0.46}], "new_bonds_angstrom": {"Ga86–Ga115": 2.65, "Ga113–F267": 1.89, "Ga118–F267": 1.92}, "largest_move_of_a_host_atom_angstrom": {"within 5 Å": 0.42, "beyond": 0.13}, "localised_orbitals": [{"eV": 1.24, "spin": "both", "filling": 1.0, "share_on_the_near_atoms": 0.6, "largest_shares": {"Ga86": 0.23, "Ga115": 0.2, "N70": 0.09, "F267": 0.08}}], "included_correction_for_periodic_images_eV": 0.0}], "higher_forms_with_the_passivant": {"charge +1": {"HSE06": [{"eV_higher": 0.14, "net_spin_moment_mu_B": 1, "new_bonds_angstrom": {"Ga113–F267": 1.98, "Ga118–F267": 2.0}}], "r²SCAN": [{"eV_higher": 0.14, "net_spin_moment_mu_B": 1, "new_bonds_angstrom": {"Ga113–F267": 1.98, "Ga118–F267": 2.0}}]}, "charge 0": {"r²SCAN": [{"eV_higher": 0.12, "net_spin_moment_mu_B": 0, "new_bonds_angstrom": {"Ga86–F267": 1.9, "Ga113–Ga118": 2.79, "Ga115–F267": 1.95}}, {"eV_higher": 0.17, "net_spin_moment_mu_B": 0, "new_bonds_angstrom": {"Ga86–Ga118": 2.68, "Ga113–F267": 1.88, "Ga115–F267": 1.93}}, {"eV_higher": 0.2, "net_spin_moment_mu_B": 0, "new_bonds_angstrom": {"Ga86–F267": 1.91, "Ga113–Ga115": 2.83, "Ga118–F267": 1.98}}]}}, "charges_tried_and_not_held_with_the_passivant": {"r²SCAN": {"+4": "a hole lay in the stack's own filled states, wholly or in part"}}, "run_times": ["r²SCAN relaxation in our DFT code, 55 runs (265 to 267 atoms): 59 to 3,384 s each on 16 vCPUs (AMD EPYC, AMD EPYC 9755, Intel Xeon, Intel Xeon Platinum 8259CL).", "search of the defect's forms with the learned potential PET-MAD, 6 runs (265 to 267 atoms): 155 to 379 s each on 16 vCPUs (AMD EPYC, Intel Xeon).", "r²SCAN single point with a search for lower states in our DFT code, 12 runs (265 to 267 atoms): 203 to 1,254 s each on 16 vCPUs (AMD EPYC, Intel Xeon).", "r²SCAN rough single points on the proposed forms in our DFT code, 11 runs (265 to 267 atoms): 70 to 272 s each on 16 vCPUs (AMD EPYC, AMD EPYC 9755, AMD EPYC 9R45, Intel Xeon, Intel Xeon 6975P-C).", "relaxations with a learned potential, and not DFT, 25 runs (265 to 267 atoms): 5 to 19 s each on one shared H100.", "HSE06 relaxation in our DFT code, 6 runs (265 to 267 atoms): 371 to 1,102 s each on 16 vCPUs (AMD EPYC, Intel Xeon).", "HSE06 single point with a search for lower states in our DFT code, 6 runs (265 to 266 atoms): 36 to 44 s each on one H200.", "HSE06 relaxation in our DFT code, 3 runs (265 atoms): 15 to 52 s each on one H200.", "HSE06 relaxation in our DFT code, 8 runs (265 to 267 atoms): 352 to 1,302 s each on 32 vCPUs (AMD EPYC, Intel Xeon).", "r²SCAN relaxation in our DFT code, 16 runs (266 atoms): 12 to 29 s each on one H100.", "r²SCAN single point with a search for lower states in our DFT code, 3 runs (266 atoms): 13 to 20 s each on one H100.", "HSE06 relaxation in our DFT code, 4 runs (266 atoms): 16 to 26 s each on one H100.", "HSE06 single point with a search for lower states in our DFT code, 3 runs (266 atoms): 41 to 89 s each on one H100.", "HISS single point with a search for lower states in our DFT code, 6 runs (265 to 266 atoms): 50 to 93 s each on one H200.", "TASK single point with a search for lower states in our DFT code, 6 runs (265 to 266 atoms): 142 to 681 s each on 16 vCPUs (AMD EPYC, Intel Xeon).", "HISS single point with a search for lower states in our DFT code, 3 runs (266 atoms): 57 to 77 s each on one H100.", "TASK single point with a search for lower states in our DFT code, 3 runs (266 atoms): 13 to 19 s each on one H100.", "HSE06 single point with a search for lower states in our DFT code, 6 runs (267 atoms): 670 to 5,509 s each on 32 vCPUs (AMD EPYC, Intel Xeon)."]}